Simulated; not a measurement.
{"formula": "AgGaS2", "space_group": "I-42d", "property": "vacancy", "of": {"defect": "S vacancy", "charge": 0}, "method": {"name": "r²SCAN supercell, relaxed in a fixed cell", "program": "dft", "known_error": "In 25 pure metals the vacancy's energy was 0.3 eV from the measured one on average and up to 1.1 eV off, and five vacancies other than O's in compounds with a gap were 0.2 to 1.1 eV too low; no alloy or metallic compound was checked, and of magnetic compounds only two oxides, whose O vacancies were 0.3 and 0.9 eV too high."}, "notes": ["It is in a supercell of 64 atoms that repeats every 11.5 Å.", "In the compound the chemical potential of S is at most its element's, and wherever it is lower, the vacancy costs less by as much.", "Only the neutral defect was calculated, though in a crystal with a gap a charged one may cost less.", "The remaining notes are on the crystal's structure and ground state.", "r²SCAN puts Cu's and Ag's filled d levels too high, so such a compound's gap is typically 0.6 to 1.1 eV too narrow, and can close."], "values": {"formation_energy_with_its_atom_put_in_its_element_eV": 2.58, "the_same_with_no_atom_moved_eV": 3.69, "element_as": "orthorhombic S₈ (space group Fddd)", "change_of_net_moment_muB": 0.0}, "structure": {"cell": {"a": 5.756, "c": 10.392}, "sites": [["Ag", "4a", 0, 0, 0], ["Ga", "4b", 0, 0, 0.5], ["S", "8d", 0.2893, 0.25, 0.125]], "relaxed_in": "r²SCAN", "starting_structure": "a calculated one from the Materials Project"}, "ground_state": {"method": "r²SCAN", "program": "dft", "energy_above_hull_meV_per_atom": 0, "magnetic_order": "none"}, "notes_on_the_results": {"notes": ["A magnetic order or a slight distortion makes its S atoms unlike, and this is the cheapest that was calculated.", "Relaxing moves the nearest atoms: 2 Ga by 0.21 Å inwards on average; 2 Ag by 1.01 Å inwards on average. The distances that shorten by 0.4 Å or more, to under 3.6 Å, are 1 Ag–Ag from 3.88 to 2.69 Å, 2 Ag–Ga from 3.88 to 2.86 Å and 2 Ag–Ga from 4.07 to 2.87 Å.", "The crystal's gap in r²SCAN is 1.57 eV, and the vacancy leaves 2.0 empty states in it, about 1.3 eV above the valence band. Its filled levels lie in the valence band or near it, so any electrons that it frees lie that low, which doesn't rule out a deep donor.", "A learned potential (PET-OMat) gave DFT its first guesses. It also pushed the atoms around this vacancy to look for other minima, and the lowest that it reached in that way led DFT to the form that counts. Such a search can miss a still lower one. From the undistorted crystal, DFT reached the same energy. Also relaxed: another S from a pushed guess, at the same energy (its largest move is Ag's 1.10 Å and its shortest new contact is Ag–Ag at 2.69 Å); another S from its first guess, 0.28 eV higher (its largest move is Ga's 0.58 Å and its shortest new contact is Ga–Ga at 2.73 Å); S from its first guess, 0.28 eV higher (its largest move is Ga's 0.58 Å and its shortest new contact is Ga–Ga at 2.73 Å).", "The remaining notes are on the crystal's structure and ground state.", "The crystal's relaxation began in space group Cc with 8 atoms in the primitive cell, and ended within 0.03 Å of the higher symmetry of space group I-42d."]}, "run_times": {"this_property": ["The learned potential PET-OMat, relaxations of a supercell with a vacancy (63 atoms, 2 defect positions): 73 s on 16 vCPUs (AMD EPYC).", "r²SCAN relaxation in a fixed cell, 7 runs (9 k-points): from 47 s (63 atoms, 5 steps) to 2.4 min (63 atoms, 10 steps) on 16 vCPUs, summing to 7.8 min.", "r²SCAN single point, 16 runs (63 atoms): from 27 s (9 k-points) to 65 s (9 k-points, spin-polarised) on 16 vCPUs (AMD EPYC), summing to 14 min.", "r²SCAN single point, 2 runs (8 atoms): 8 s (72 k-points) and 10 s (96 k-points) on 4 vCPUs (AMD EPYC).", "Together these used 6.1 vCPU-hours.", "Its runs, timed or not, include those on the perfect crystal, but not any shared ones behind its element's energy."]}}